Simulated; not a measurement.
{"subject": "A step of wet etching: the Si–Si bond of SiF₃–SiH₃, attacked in water by H₂O₂ with NH₃, as an oxidant, with 3 further water molecules", "context": "The cluster is a free molecule that stands for one site of silicon, with no lattice to hold it. The etchant is met in the SC-1 clean. Clusters and etchants are crossed systematically, so this needn't be a workable etch, and one step's rate isn't a film's etch rate.", "cluster_smiles": "F[Si:1](F)(F)[SiH3:2]", "etchant_smiles": "[OH:3][OH:4].N", "numbered_atoms": "1 is the centre, 2 leaves it, and 3 or an atom like it attacks, and parts from 4. Protons on N, O, S and halogens are free to move, so the names are of the starting forms.", "total_charge": 0, "method": {"search": "A learned potential (OrbMol-v2), with a correction for the solvent that we fitted to DFT, searched at random for the complexes, intermediates and saddles, with protons passing directly or by way of the other molecules. It kept only paths on which the named etchant breaks the named bond, though a water may bind the centre too, and which leave the cluster's other bonds whole. So an attack by another of the molecules, on another bond or on a capping group may be faster. Most of that search ran on a quicker network that we taught to copy the potential, which then refined the lowest. All structures are closed shells, so no path by way of radicals, or of the solid's own electrons and holes, was searched.", "structures_and_vibrations": "B3LYP-D4 in PySCF, in a C-PCM continuum of water with SMD's radii (but at least 2 Å for metals), then converged the lowest candidates, followed each saddle downhill to both its ends by relaxations in short steps, and gave the vibrations, by differences of its forces. Its basis is def2-SVP on H to F, and def2-TZVP on heavier atoms without the main groups' f functions, with diffuse functions on N, chalcogens and halogens. Every structure, vibration and energy here is from DFT or beyond. ", "energies": "Final energies are single points by PySCF, in the def2-TZVPD basis with density fitting, in SMD's continuum of water at 25 °C, with SMD18's radii for Br and I and at least 2 Å for each metal. Elements past Kr have def2's scalar-relativistic core potentials, and there is no other relativity, no spin–orbit coupling and no counterpoise correction. The second continuum is C-PCM, with 1.2 times the van der Waals radii (1.32 Å for H, and at least 2.4 Å for metals) and no surface tensions. The values in a vacuum are on the same structures. There most ions with two or more negative charges don't bind their last electrons, which only the basis holds in. CCSD(T) is a composite estimate of its basis limit in a vacuum, with ωB97M-V's solvation energy added: Hartree–Fock in quadruple zeta, MP2's correlation extrapolated from triple and quadruple zeta (both by PySCF), and Psi4's DLPNO-CCSD(T) less its local MP2 in triple zeta, with its normal cut-offs, but for a tight one on pairs and looser ones on triples. The bases are jun-cc-pV(n+d)Z for H, B to F and Al to Cl, cc-pwCVnZ for the d block, and aug-cc-pwCVnZ less its highest diffuse shell for the heavier p block, with core potentials from Cu on. The d block's outer cores and the heavier p block's d shells are correlated, and other cores are frozen. On 14 small reactions of ours, the local approximation was 0.014 eV (0.6% of their mean size) from canonical CCSD(T) on average, and at most 0.04 eV (3%), and bound every complex a little too weakly.", "charges_and_bond_orders": "Charges, Wiberg's bond orders (both in intrinsic atomic orbitals) and frontier levels are ωB97M-V's in SMD. Atoms are numbered by their lines in that point's own structure, and angles are in degrees.", "free_energies": "A free energy adds to each method's energy the zero-point and thermal terms of a rigid rotor and harmonic oscillator, with Grimme's free-rotor entropy for soft modes, at 1 mol/L. Each state is the lowest arrangement that was found for it, with no symmetry number or entropy of conformers, so values are for one bond. Changes of conformer and of hydrogen bonds, the moves of protons away from an intermediate's centre or within the reactants' and products' complexes, and a metal's uptake of water are all taken to be fast.", "barriers_and_rates": "The barrier is the largest rise in free energy along the path, from the separate reactants, their complex, or any intermediate that is reached before that rise's top. B3LYP-D4, with estimated thermal terms, judges which minima off the path are so reached. But where such a minimum seemed deep enough to raise the barrier, and its way in lay within about 30 kJ/mol of that top, ωB97M-V at 25 °C settles it for all methods. Every method's barrier is along the path that is lowest by ωB97M-V, which needn't be its own lowest. Rates are Eyring's, with no tunnelling or recrossing. The continuum is that of pure water at 25 °C at every temperature, which is a rough stand-in for a hot or concentrated bath, and its own entropy is counted in the energy. Bringing molecules together costs a gas's entropy here, so a barrier from the separate reactants probably grows too fast with temperature, by roughly 15 kJ/mol in 100 K, and these rates give no reliable activation energy."}, "known_errors": "These calculations missed their check against measurements, in every method. On 31 measured rates of molecules in water, ωB97M-V's barriers are 13 kJ/mol (17%) off on average, which is over a hundredfold in rate. It orders 49 of 53 clearly different pairs of molecules' rates rightly, but its differences are about as far off as the measured ones are large. Against 19 etch rates of Si, Ge and their compounds, each taken as one site's barrier, it's 27 kJ/mol (30%) off, and orders only 16 of 21 clear pairs rightly, so it doesn't predict selectivities. Its 22 activation energies are 30 kJ/mol (51%) too low on average. No molecule tested an oxidation, fluoride's attack on Si, or any bond of Si or Ge but Si–O, and nothing tested HfO₂, ZrO₂, a low-k film or any III–V compound but AlN. For Si–Si and Si–H bonds, ωB97M-V's barriers are 4 kJ/mol (5%) off on average against five etch rates of silicon, in baths with no oxidant. In our oxidations by peroxides, ωB97M-V is on average 14 kJ/mol (about 12% of the barrier) above CCSD(T) at 100 highest saddles whose O–O is over 1.7 Å, by up to 49, but on average level with it at 292 shorter ones. So a barrier with a long O–O is probably too high, and its choice between two mechanisms with unlike O–O lengths is unreliable. The products' complex is the lowest oxidised form that was found, which may lie further steps beyond the last saddle. In our own tests, three new searches in place of the one, with an earlier and less thorough way of following them up, moved 102 barriers by 4 kJ/mol (6%) on average, 13 of them by over 10, and by at most 26. Converging and vibrating the structures again in a triple-zeta basis on every atom moved 21 smaller cases' barriers by 1.2 kJ/mol (1.4%) on average, and by at most 4. The forces leave out the grid's response. Adding it, on a finer grid, moved 34 structures' free energies by 0.3 kJ/mol on average (0.4% of a typical barrier), and by at most 3.", "separate_reactants": {"about": "The zero of every level is the cluster alone at 1 mol/L, and the etchant together with its waters at 1 mol/L, each in the continuum. That leaves out the coming together of NH₃ and H₂O₂ from a dilute bath, whose free energy is +3 kJ/mol by ωB97M-V at 1 mol/L, from three waters round each.", "cluster": {"centre": "Si2", "centre's_charge": 1.7, "centre's_neighbours": [{"atoms": "Si2–Si5", "group": "SiH₃, which leaves", "length_ang": 2.333, "bond_order": 0.93, "charge": 0.36}, {"atoms": "Si2–F1", "group": "F", "length_ang": 1.603, "bond_order": 0.65, "charge": -0.58, "hydrogen_bonds_accepted": 0, "angle_from_the_leaving_atom": 114}, {"atoms": "Si2–F3", "group": "F", "length_ang": 1.603, "bond_order": 0.65, "charge": -0.58, "hydrogen_bonds_accepted": 0, "angle_from_the_leaving_atom": 114}, {"atoms": "Si2–F4", "group": "F", "length_ang": 1.603, "bond_order": 0.65, "charge": -0.58, "hydrogen_bonds_accepted": 0, "angle_from_the_leaving_atom": 114}], "highest_filled_eV": -11.341, "lowest_empty_eV": 0.839}, "etchant_with_its_waters": {"molecules": "H₂O₂ + NH₃ + 3 H₂O", "highest_filled_eV": -10.094}}, "mechanism": "oxidation in several steps", "lowest_path_found": [{"point": "the reactants' complex", "molecules": "Si₂H₃F₃ + H₂O₂ + NH₃ + 3 H₂O", "free_energy_at_25_C_kJ_per_mol": {"ωB97M-V": 27.8, "PBE0-D3(BJ)": 31.5, "r²SCAN-D4": 25.1, "LC-ωPBE-D3(BJ)": 31.6, "CCSD(T)": 33.1, "ωB97M-V in C-PCM": 29.1}, "energy_without_thermal_terms_by_ωB97M-V_kJ_per_mol": -24.3, "centre": "Si2", "centre's_charge": 1.66, "centre's_neighbours": [{"atoms": "Si2–Si5", "group": "SiH₃, which leaves", "length_ang": 2.332, "bond_order": 0.93, "charge": 0.36}, {"atoms": "Si2–F1", "group": "F", "length_ang": 1.607, "bond_order": 0.64, "charge": -0.58, "hydrogen_bonds_accepted": 0, "angle_from_the_leaving_atom": 119}, {"atoms": "Si2–F3", "group": "F", "length_ang": 1.622, "bond_order": 0.61, "charge": -0.59, "hydrogen_bonds_accepted": 0, "angle_from_the_leaving_atom": 107}, {"atoms": "Si2–F4", "group": "F", "length_ang": 1.605, "bond_order": 0.64, "charge": -0.57, "hydrogen_bonds_accepted": 0, "angle_from_the_leaving_atom": 119}]}, {"point": "saddle 1", "what": "Between the two ends of its descents, Si2–O6 forms.", "unstable_mode_per_cm": "105i", "that_mode_mostly_changes": ["Si2–O6"], "free_energy_at_25_C_kJ_per_mol": {"ωB97M-V": 33.1, "PBE0-D3(BJ)": 36.2, "r²SCAN-D4": 29.5, "LC-ωPBE-D3(BJ)": 36.2, "CCSD(T)": 40.6, "ωB97M-V in C-PCM": 35.1}, "energy_without_thermal_terms_by_ωB97M-V_kJ_per_mol": -24.7, "centre": "Si2", "centre's_charge": 1.65, "centre's_neighbours": [{"atoms": "Si2–Si5", "group": "SiH₃, which leaves", "length_ang": 2.339, "bond_order": 0.92, "charge": 0.33}, {"atoms": "Si2–F1", "group": "F", "length_ang": 1.612, "bond_order": 0.63, "charge": -0.58, "hydrogen_bonds_accepted": 0, "angle_from_the_leaving_atom": 120}, {"atoms": "Si2–F3", "group": "F", "length_ang": 1.642, "bond_order": 0.58, "charge": -0.61, "hydrogen_bonds_accepted": 0, "angle_from_the_leaving_atom": 101}, {"atoms": "Si2–F4", "group": "F", "length_ang": 1.614, "bond_order": 0.63, "charge": -0.58, "hydrogen_bonds_accepted": 0, "angle_from_the_leaving_atom": 123}, {"atoms": "Si2–O6", "group": "OH(O)", "length_ang": 2.263, "bond_order": 0.21, "charge": -0.41, "hydrogen_bonds_accepted": 0, "angle_from_the_leaving_atom": 80}]}, {"point": "intermediate 1", "what": "an adduct", "molecules": "Si₂H₄O₂F₃⁻ + NH₄⁺ + 3 H₂O", "free_energy_at_25_C_kJ_per_mol": {"ωB97M-V": 29.7, "PBE0-D3(BJ)": 31.2, "r²SCAN-D4": 19.2, "LC-ωPBE-D3(BJ)": 29.2, "CCSD(T)": 39.8, "ωB97M-V in C-PCM": 37.7}, "energy_without_thermal_terms_by_ωB97M-V_kJ_per_mol": -35.8, "centre": "Si2", "centre's_charge": 1.64, "centre's_neighbours": [{"atoms": "Si2–Si5", "group": "SiH₃, which leaves", "length_ang": 2.342, "bond_order": 0.9, "charge": 0.32}, {"atoms": "Si2–F1", "group": "F", "length_ang": 1.636, "bond_order": 0.59, "charge": -0.6, "hydrogen_bonds_accepted": 0, "angle_from_the_leaving_atom": 126}, {"atoms": "Si2–F3", "group": "F", "length_ang": 1.681, "bond_order": 0.53, "charge": -0.63, "hydrogen_bonds_accepted": 0, "angle_from_the_leaving_atom": 95}, {"atoms": "Si2–F4", "group": "F", "length_ang": 1.636, "bond_order": 0.6, "charge": -0.6, "hydrogen_bonds_accepted": 0, "angle_from_the_leaving_atom": 122}, {"atoms": "Si2–O6", "group": "OH(O)", "length_ang": 1.931, "bond_order": 0.37, "charge": -0.42, "hydrogen_bonds_accepted": 0, "angle_from_the_leaving_atom": 88}]}, {"point": "saddle 2", "what": "Between the two ends of its descents, H16 moves from O6 to O11.", "unstable_mode_per_cm": "588i", "that_mode_mostly_changes": ["O11–H16", "O6–H16"], "free_energy_at_25_C_kJ_per_mol": {"ωB97M-V": 29.7, "PBE0-D3(BJ)": 25.6, "r²SCAN-D4": 12.0, "LC-ωPBE-D3(BJ)": 28.1, "CCSD(T)": 40.9, "ωB97M-V in C-PCM": 36.3}, "energy_without_thermal_terms_by_ωB97M-V_kJ_per_mol": -19.3, "note": "By ωB97M-V, with the thermal terms, it lies under a neighbouring minimum, and so is no barrier from that side.", "centre": "Si2", "centre's_charge": 1.65, "centre's_neighbours": [{"atoms": "Si2–Si5", "group": "SiH₃, which leaves", "length_ang": 2.353, "bond_order": 0.88, "charge": 0.29}, {"atoms": "Si2–F1", "group": "F", "length_ang": 1.631, "bond_order": 0.6, "charge": -0.6, "hydrogen_bonds_accepted": 0, "angle_from_the_leaving_atom": 123}, {"atoms": "Si2–F3", "group": "F", "length_ang": 1.691, "bond_order": 0.52, "charge": -0.64, "hydrogen_bonds_accepted": 0, "angle_from_the_leaving_atom": 90}, {"atoms": "Si2–F4", "group": "F", "length_ang": 1.635, "bond_order": 0.6, "charge": -0.6, "hydrogen_bonds_accepted": 0, "angle_from_the_leaving_atom": 126}, {"atoms": "Si2–O6", "group": "OH(O)", "length_ang": 1.876, "bond_order": 0.43, "charge": -0.46, "hydrogen_bonds_accepted": 0, "angle_from_the_leaving_atom": 88}], "other_changing_bonds": [{"atoms": "O6–H16", "length_ang": 1.202, "bond_order": 0.43}, {"atoms": "O11–H16", "length_ang": 1.219, "bond_order": 0.41}], "other_imaginary_modes_counted_as_real_per_cm": ["14i"]}, {"point": "intermediate 2", "what": "an adduct", "molecules": "Si₂H₄O₂F₃⁻ + NH₄⁺ + 3 H₂O", "free_energy_at_25_C_kJ_per_mol": {"ωB97M-V": -20.2, "PBE0-D3(BJ)": -16.2, "r²SCAN-D4": -25.6, "LC-ωPBE-D3(BJ)": -16.3, "CCSD(T)": -12.8, "ωB97M-V in C-PCM": -11.9}, "energy_without_thermal_terms_by_ωB97M-V_kJ_per_mol": -90.7, "centre": "Si2", "centre's_charge": 1.65, "centre's_neighbours": [{"atoms": "Si2–Si5", "group": "SiH₃, which leaves", "length_ang": 2.361, "bond_order": 0.86, "charge": 0.27}, {"atoms": "Si2–F1", "group": "F", "length_ang": 1.642, "bond_order": 0.59, "charge": -0.6, "hydrogen_bonds_accepted": 0, "angle_from_the_leaving_atom": 126}, {"atoms": "Si2–F3", "group": "F", "length_ang": 1.711, "bond_order": 0.49, "charge": -0.65, "hydrogen_bonds_accepted": 0, "angle_from_the_leaving_atom": 87}, {"atoms": "Si2–F4", "group": "F", "length_ang": 1.66, "bond_order": 0.56, "charge": -0.59, "hydrogen_bonds_accepted": 1, "angle_from_the_leaving_atom": 125}, {"atoms": "Si2–O6", "group": "O(O)", "length_ang": 1.766, "bond_order": 0.56, "charge": -0.57, "hydrogen_bonds_accepted": 1, "angle_from_the_leaving_atom": 87}]}, {"point": "saddle 3", "what": "Between the two ends of its descents, Si5–O7 forms, Si2–Si5 breaks, O6–O7 breaks and H23 moves from O10 to O6.", "unstable_mode_per_cm": "425i", "that_mode_mostly_changes": ["O6–O7", "Si5–O7"], "free_energy_at_25_C_kJ_per_mol": {"ωB97M-V": 17.5, "PBE0-D3(BJ)": 5.9, "r²SCAN-D4": -30.3, "LC-ωPBE-D3(BJ)": 39.7, "CCSD(T)": 11.9, "ωB97M-V in C-PCM": 23.6}, "energy_without_thermal_terms_by_ωB97M-V_kJ_per_mol": -48.7, "centre": "Si2", "centre's_charge": 1.77, "centre's_neighbours": [{"atoms": "Si2–Si5", "group": "SiH₃, which leaves", "length_ang": 2.457, "bond_order": 0.63, "charge": 0.31}, {"atoms": "Si2–F1", "group": "F", "length_ang": 1.636, "bond_order": 0.58, "charge": -0.6, "hydrogen_bonds_accepted": 0, "angle_from_the_leaving_atom": 96}, {"atoms": "Si2–F3", "group": "F", "length_ang": 1.66, "bond_order": 0.56, "charge": -0.6, "hydrogen_bonds_accepted": 1, "angle_from_the_leaving_atom": 167}, {"atoms": "Si2–F4", "group": "F", "length_ang": 1.647, "bond_order": 0.56, "charge": -0.6, "hydrogen_bonds_accepted": 0, "angle_from_the_leaving_atom": 92}, {"atoms": "Si2–O7", "group": "O(O)", "length_ang": 1.669, "bond_order": 0.72, "charge": -0.59, "hydrogen_bonds_accepted": 0, "angle_from_the_leaving_atom": 71}], "other_changing_bonds": [{"atoms": "Si5–O7", "length_ang": 2.493, "bond_order": 0.19}, {"atoms": "O6–O7", "length_ang": 1.654, "bond_order": 0.74}]}, {"point": "the products' complex", "molecules": "Si₂H₄O₂F₃⁻ + NH₄⁺ + 3 H₂O", "free_energy_at_25_C_kJ_per_mol": {"ωB97M-V": -575.6, "PBE0-D3(BJ)": -546.7, "r²SCAN-D4": -567.6, "LC-ωPBE-D3(BJ)": -566.1, "CCSD(T)": -576.8, "ωB97M-V in C-PCM": -569.8}, "energy_without_thermal_terms_by_ωB97M-V_kJ_per_mol": -655.9, "centre": "Si2", "centre's_charge": 1.99, "centre's_neighbours": [{"atoms": "Si2–Si5", "group": "SiH₃(O), which leaves", "length_ang": 3.057, "bond_order": 0, "charge": 1.03}, {"atoms": "Si2–F1", "group": "F", "length_ang": 1.735, "bond_order": 0.47, "charge": -0.63, "hydrogen_bonds_accepted": 1}, {"atoms": "Si2–F3", "group": "F", "length_ang": 1.64, "bond_order": 0.59, "charge": -0.6, "hydrogen_bonds_accepted": 0}, {"atoms": "Si2–F4", "group": "F", "length_ang": 1.705, "bond_order": 0.5, "charge": -0.64, "hydrogen_bonds_accepted": 0}, {"atoms": "Si2–O6", "group": "O(Si)", "length_ang": 1.661, "bond_order": 0.67, "charge": -1.03, "hydrogen_bonds_accepted": 0}, {"atoms": "Si2–O7", "group": "OH", "length_ang": 1.662, "bond_order": 0.71, "charge": -0.9, "hydrogen_bonds_accepted": 1}]}], "barrier": {"at_25_C_kJ_per_mol": {"ωB97M-V": 37.7, "PBE0-D3(BJ)": 36.2, "r²SCAN-D4": 29.5, "LC-ωPBE-D3(BJ)": 56.0, "CCSD(T)": 40.9, "ωB97M-V in C-PCM": 37.7}, "range_over_the_methods_kJ_per_mol": 26.5, "that_range_as_percent_of_ωB97M-V's_barrier": 70, "by_ωB97M-V_it_runs": "from intermediate 2 to saddle 3", "its_parts_by_ωB97M-V_kJ_per_mol": {"energy_in_a_vacuum": -3.1, "the_continuum": 45.1, "zero_point_energy": -5.6, "thermal_enthalpy": -1.0, "minus_T_times_entropy": 2.3}, "the_same_rise_by_the_structures'_B3LYP-D4_kJ_per_mol": 22.8}, "rates": [{"celsius": 25, "barrier_by_ωB97M-V_kJ_per_mol": 37.7, "log10_of_the_rate_per_second_with_1_mol_per_L_of_etchant_with_its_parts_together": {"ωB97M-V": 6.2, "PBE0-D3(BJ)": 6.4, "r²SCAN-D4": 7.6, "LC-ωPBE-D3(BJ)": 3.0, "CCSD(T)": 5.6, "ωB97M-V in C-PCM": 6.2}}, {"celsius": 80, "barrier_by_ωB97M-V_kJ_per_mol": 43.3, "log10_of_the_rate_per_second_with_1_mol_per_L_of_etchant_with_its_parts_together": {"ωB97M-V": 6.5, "PBE0-D3(BJ)": 6.0, "r²SCAN-D4": 7.0, "LC-ωPBE-D3(BJ)": 4.5, "CCSD(T)": 5.3, "ωB97M-V in C-PCM": 5.7}}], "another_path": {"mechanism": "oxidation in several steps", "points": ["the reactants' complex", {"point": "saddle 4", "what": "Between the two ends of its descents, Si2–O6 forms, H16 moves from O6 to O10 and H23 moves from O10 to N8.", "unstable_mode_per_cm": "110i", "that_mode_mostly_changes": ["Si2–O6"], "free_energy_at_25_C_kJ_per_mol": {"ωB97M-V": 36.0, "PBE0-D3(BJ)": 39.1, "r²SCAN-D4": 31.1, "LC-ωPBE-D3(BJ)": 39.3, "CCSD(T)": 44.9, "ωB97M-V in C-PCM": 40.7}, "energy_without_thermal_terms_by_ωB97M-V_kJ_per_mol": -24.0, "centre": "Si2", "centre's_charge": 1.64, "centre's_neighbours": [{"atoms": "Si2–Si5", "group": "SiH₃, which leaves", "length_ang": 2.341, "bond_order": 0.92, "charge": 0.33}, {"atoms": "Si2–F1", "group": "F", "length_ang": 1.613, "bond_order": 0.63, "charge": -0.58, "hydrogen_bonds_accepted": 0, "angle_from_the_leaving_atom": 123}, {"atoms": "Si2–F3", "group": "F", "length_ang": 1.646, "bond_order": 0.57, "charge": -0.61, "hydrogen_bonds_accepted": 0, "angle_from_the_leaving_atom": 99}, {"atoms": "Si2–F4", "group": "F", "length_ang": 1.612, "bond_order": 0.63, "charge": -0.58, "hydrogen_bonds_accepted": 0, "angle_from_the_leaving_atom": 122}, {"atoms": "Si2–O6", "group": "OH(O)", "length_ang": 2.251, "bond_order": 0.23, "charge": -0.4, "hydrogen_bonds_accepted": 0, "angle_from_the_leaving_atom": 83}], "other_changing_bonds": [{"atoms": "O6–H16", "length_ang": 1.024, "bond_order": 0.66}, {"atoms": "O10–H16", "length_ang": 1.55, "bond_order": 0.18}, {"atoms": "O10–H23", "length_ang": 1.031, "bond_order": 0.65}]}, "intermediate 2", "saddle 3", "the products' complex"], "barrier_at_25_C_kJ_per_mol": {"ωB97M-V": 37.7, "PBE0-D3(BJ)": 39.1, "r²SCAN-D4": 31.1, "LC-ωPBE-D3(BJ)": 56.0, "CCSD(T)": 44.9, "ωB97M-V in C-PCM": 40.7}}, "other_minima": [{"point": "intermediate 3", "what": "an adduct", "molecules": "Si₂H₄OF₃⁻ + H₂O₂ + NH₄⁺ + 2 H₂O", "free_energy_at_25_C_kJ_per_mol": {"ωB97M-V": -29.4, "PBE0-D3(BJ)": -23.0, "r²SCAN-D4": -30.3, "LC-ωPBE-D3(BJ)": -28.6, "CCSD(T)": -18.9, "ωB97M-V in C-PCM": -20.2}, "energy_without_thermal_terms_by_ωB97M-V_kJ_per_mol": -101.8, "centre": "Si2", "centre's_charge": 1.62, "centre's_neighbours": [{"atoms": "Si2–Si5", "group": "SiH₃, which leaves", "length_ang": 2.348, "bond_order": 0.89, "charge": 0.29}, {"atoms": "Si2–F1", "group": "F", "length_ang": 1.658, "bond_order": 0.57, "charge": -0.6, "hydrogen_bonds_accepted": 0, "angle_from_the_leaving_atom": 122}, {"atoms": "Si2–F3", "group": "F", "length_ang": 1.72, "bond_order": 0.49, "charge": -0.66, "hydrogen_bonds_accepted": 0, "angle_from_the_leaving_atom": 93}, {"atoms": "Si2–F4", "group": "F", "length_ang": 1.754, "bond_order": 0.44, "charge": -0.62, "hydrogen_bonds_accepted": 1, "angle_from_the_leaving_atom": 87}, {"atoms": "Si2–O9", "group": "OH", "length_ang": 1.675, "bond_order": 0.7, "charge": -0.88, "hydrogen_bonds_accepted": 1, "angle_from_the_leaving_atom": 125}]}, {"point": "intermediate 4", "what": "an adduct", "molecules": "Si₂H₆O₃F₃⁻ + NH₄⁺ + 2 H₂O", "free_energy_at_25_C_kJ_per_mol": {"ωB97M-V": -4.8, "PBE0-D3(BJ)": 5.8, "r²SCAN-D4": -13.4, "LC-ωPBE-D3(BJ)": 0.1, "CCSD(T)": 6.9, "ωB97M-V in C-PCM": 2.0}, "energy_without_thermal_terms_by_ωB97M-V_kJ_per_mol": -74.4, "centre": "Si2", "centre's_charge": 1.63, "centre's_neighbours": [{"atoms": "Si2–Si5", "group": "SiH₃, which leaves", "length_ang": 2.392, "bond_order": 0.8, "charge": 0.23}, {"atoms": "Si2–F1", "group": "F", "length_ang": 1.709, "bond_order": 0.49, "charge": -0.65, "hydrogen_bonds_accepted": 0, "angle_from_the_leaving_atom": 93}, {"atoms": "Si2–F3", "group": "F", "length_ang": 1.709, "bond_order": 0.5, "charge": -0.62, "hydrogen_bonds_accepted": 1, "angle_from_the_leaving_atom": 172}, {"atoms": "Si2–F4", "group": "F", "length_ang": 1.691, "bond_order": 0.51, "charge": -0.64, "hydrogen_bonds_accepted": 0, "angle_from_the_leaving_atom": 96}, {"atoms": "Si2–O6", "group": "O(O)", "length_ang": 1.819, "bond_order": 0.5, "charge": -0.54, "hydrogen_bonds_accepted": 1, "angle_from_the_leaving_atom": 83}, {"atoms": "Si2–O10", "group": "OH₂", "length_ang": 1.948, "bond_order": 0.37, "charge": -0.71, "hydrogen_bonds_accepted": 0, "angle_from_the_leaving_atom": 90}]}], "ways_into_side_wells": [{"from": "the reactants' complex", "to": "intermediate 3", "point": "saddle 5", "what": "Between the two ends of its descents, Si2–O10 forms and H18 moves from O10 to N8.", "unstable_mode_per_cm": "128i", "that_mode_mostly_changes": ["Si2–O10"], "free_energy_at_25_C_kJ_per_mol": {"ωB97M-V": 36.0, "PBE0-D3(BJ)": 44.1, "r²SCAN-D4": 37.6, "LC-ωPBE-D3(BJ)": 40.1, "CCSD(T)": 45.0, "ωB97M-V in C-PCM": 40.2}, "energy_without_thermal_terms_by_ωB97M-V_kJ_per_mol": -24.0, "centre": "Si2", "centre's_charge": 1.63, "centre's_neighbours": [{"atoms": "Si2–Si5", "group": "SiH₃, which leaves", "length_ang": 2.334, "bond_order": 0.93, "charge": 0.35}, {"atoms": "Si2–F1", "group": "F", "length_ang": 1.618, "bond_order": 0.62, "charge": -0.58, "hydrogen_bonds_accepted": 0, "angle_from_the_leaving_atom": 118}, {"atoms": "Si2–F3", "group": "F", "length_ang": 1.645, "bond_order": 0.58, "charge": -0.61, "hydrogen_bonds_accepted": 0, "angle_from_the_leaving_atom": 101}, {"atoms": "Si2–F4", "group": "F", "length_ang": 1.62, "bond_order": 0.62, "charge": -0.57, "hydrogen_bonds_accepted": 0, "angle_from_the_leaving_atom": 127}, {"atoms": "Si2–O10", "group": "OH₂", "length_ang": 2.301, "bond_order": 0.22, "charge": -0.74, "hydrogen_bonds_accepted": 1, "angle_from_the_leaving_atom": 82}], "other_changing_bonds": [{"atoms": "N8–H18", "length_ang": 1.589, "bond_order": 0.22}, {"atoms": "O10–H18", "length_ang": 1.044, "bond_order": 0.63}]}, {"from": "intermediate 2", "to": "intermediate 4", "point": "saddle 6", "what": "Between the two ends of its descents, Si2–O10 forms.", "unstable_mode_per_cm": "52i", "that_mode_mostly_changes": ["Si2–O10"], "free_energy_at_25_C_kJ_per_mol": {"ωB97M-V": 2.6, "PBE0-D3(BJ)": 10.5, "r²SCAN-D4": -4.9, "LC-ωPBE-D3(BJ)": 9.2, "CCSD(T)": 10.5, "ωB97M-V in C-PCM": 10.8}, "energy_without_thermal_terms_by_ωB97M-V_kJ_per_mol": -62.8, "centre": "Si2", "centre's_charge": 1.64, "centre's_neighbours": [{"atoms": "Si2–Si5", "group": "SiH₃, which leaves", "length_ang": 2.374, "bond_order": 0.84, "charge": 0.28}, {"atoms": "Si2–F1", "group": "F", "length_ang": 1.657, "bond_order": 0.55, "charge": -0.59, "hydrogen_bonds_accepted": 1, "angle_from_the_leaving_atom": 107}, {"atoms": "Si2–F3", "group": "F", "length_ang": 1.671, "bond_order": 0.55, "charge": -0.59, "hydrogen_bonds_accepted": 0, "angle_from_the_leaving_atom": 155}, {"atoms": "Si2–F4", "group": "F", "length_ang": 1.682, "bond_order": 0.53, "charge": -0.62, "hydrogen_bonds_accepted": 0, "angle_from_the_leaving_atom": 89}, {"atoms": "Si2–O6", "group": "O(O)", "length_ang": 1.765, "bond_order": 0.58, "charge": -0.55, "hydrogen_bonds_accepted": 1, "angle_from_the_leaving_atom": 84}, {"atoms": "Si2–O10", "group": "OH₂", "length_ang": 3.072, "bond_order": 0.05, "charge": -0.82, "hydrogen_bonds_accepted": 0, "angle_from_the_leaving_atom": 84}]}], "net_reaction": {"about": "That bond's reaction with the neutral reagent, between separate molecules in the continuum with no explicit water, each at 1 mol/L but for water, which is pure. The path's own products may differ from these, as by taking up water. Against eight measured equilibria, ωB97M-V's net reactions are 28 kJ/mol (109%) too favourable for the four in which HF replaces a borate's OH, and 6 (47%) off on average for the rest.", "smiles": "F[Si](F)(F)[SiH3] + OO >> F[Si](F)(F)O[SiH3] + O", "free_energy_at_25_C_kJ_per_mol": {"ωB97M-V": -533.8, "PBE0-D3(BJ)": -510.5, "r²SCAN-D4": -526.3, "LC-ωPBE-D3(BJ)": -523.2, "CCSD(T)": -548.0, "ωB97M-V in C-PCM": -536.7}, "energy_without_thermal_terms_by_ωB97M-V_kJ_per_mol": -551.9}, "other_saddles_or_held_points": {"about": "These are the structures' own B3LYP-D4 energies, with no thermal terms, above the reactants' complex. None is on the paths above.", "list": [{"between": ["the products' complex", "intermediate 4"], "is_a_saddle": true, "energy_kJ_per_mol": -24.0, "changing_bonds_ang": ["Si–Si 2.46", "Si–O 2.49", "O–O 1.68"]}, {"between": ["intermediate 3", "an adduct"], "is_a_saddle": true, "energy_kJ_per_mol": -9.5, "changing_bonds_ang": ["O–H 1.20", "O–H 1.53", "N–H 1.31", "O–H 1.03"]}, {"between": ["the products' complex", "intermediate 3"], "is_a_saddle": true, "energy_kJ_per_mol": -1.7, "changing_bonds_ang": ["Si–Si 2.52", "Si–O 1.87", "Si–O 2.63", "O–O 1.68", "O–H 1.04", "O–H 1.54"]}, {"between": ["intermediate 4", "an adduct"], "is_a_saddle": true, "energy_kJ_per_mol": 7.1, "changing_bonds_ang": ["Si–O 2.51", "O–H 1.07", "N–H 1.51"]}]}, "starts_in_the_search": 8533, "doubts": ["Some of these results are doubtful; see the notes after them."], "series": ["Si–SiH₃, with F or SiH₃ on the centre, in which what changes is the number of SiH₃ groups on the centre", "Si–SiH₃, with H or F on the centre, in which what changes is the number of F groups on the centre", "Si–SiH₃, with OH or F on the centre, in which what changes is the number of F groups on the centre", "MF₃–M′H₃, in which what changes is the elements M and M′", "SiF₃ bound to a larger piece of Si or SiGe, in which what changes is the group that leaves", "SiF₃ bound to a substituted Si, in which what changes is the group that leaves", "SiF₃ bound to a dopant, in which what changes is the group that leaves", "SiF₃–SiH₃ with each etchant"], "structures_ang": {"the separate cluster": ["F 1.771 1.424 -0.032", "Si 0.214 1.066 0.100", "F -0.516 1.972 -1.004", "F -0.239 1.682 1.509", "Si -0.243 -1.211 -0.113", "H 0.232 -1.633 -1.451", "H 0.488 -1.914 0.967", "H -1.707 -1.386 0.023"], "the reactants' complex": ["F -0.006 -2.075 -2.436", "Si -0.800 -2.542 -1.119", "F -1.653 -3.797 -1.693", "F -1.971 -1.474 -0.862", "Si 0.427 -3.328 0.701", "O 0.609 -0.440 -0.427", "O 0.673 0.047 0.926", "N -1.830 0.186 1.704", "O 1.982 2.435 1.099", "O 0.857 3.795 -0.975", "O -0.495 1.567 -1.757", "H 0.282 -4.804 0.727", "H -0.144 -2.747 1.937", "H 1.848 -2.957 0.536", "H 1.534 1.554 1.028", "H 0.224 0.333 -0.944", "H -2.229 -0.744 1.850", "H -0.326 0.096 1.234", "H -1.957 0.707 2.575", "H 2.928 2.245 1.009", "H -2.406 0.645 0.994", "H -0.009 2.410 -1.560", "H 1.541 4.081 -1.599", "H 1.348 3.360 -0.231", "H -0.426 1.446 -2.716"], "saddle 1": ["F -1.377 2.850 1.489", "Si -1.663 1.264 1.528", "F -2.843 1.286 2.670", "F -2.586 0.833 0.276", "Si -0.119 -0.176 2.535", "O -0.033 1.264 -0.042", "O -0.092 2.298 -1.043", "N -1.547 -2.676 -0.077", "O 2.662 -0.540 -1.567", "O 2.514 2.197 -1.576", "O -0.077 -0.908 -1.440", "H 0.621 -0.973 1.532", "H 0.825 0.679 3.297", "H -0.843 -1.076 3.465", "H 3.063 -0.869 -0.748", "H -0.073 0.407 -0.598", "H -1.940 -3.420 -0.658", "H 0.877 2.368 -1.292", "H -2.337 -2.215 0.383", "H 1.708 -0.782 -1.500", "H -1.007 -3.136 0.661", "H 2.778 2.504 -2.457", "H 2.633 1.212 -1.597", "H -0.640 -1.607 -0.939", "H -0.504 -0.783 -2.302"], "intermediate 1": ["F 0.287 -1.512 -2.945", "Si -0.027 -2.107 -1.454", "F -0.603 -3.563 -2.068", "F -1.512 -1.644 -0.948", "Si 1.518 -3.111 -0.007", "O 0.628 -0.392 -0.858", "O 0.583 -0.366 0.595", "N -1.850 0.353 1.258", "O -0.291 3.337 0.457", "O 1.832 1.853 1.253", "O -0.637 1.688 -1.640", "H 1.941 -4.415 -0.593", "H 0.878 -3.417 1.299", "H 2.740 -2.301 0.213", "H 0.000 4.229 0.211", "H 0.103 0.439 -1.179", "H -2.295 0.823 0.463", "H -0.839 0.032 0.973", "H -2.421 -0.455 1.525", "H 0.518 2.887 0.820", "H -1.809 1.007 2.046", "H 2.016 1.811 2.203", "H 1.402 0.969 1.023", "H -0.576 2.350 -0.897", "H -1.583 1.505 -1.750"], "saddle 2": ["F -0.373 2.159 2.349", "Si -0.891 0.619 2.204", "F -1.896 0.763 3.555", "F -2.167 0.508 1.189", "Si 0.211 -1.192 3.224", "O 0.262 0.423 0.737", "O 0.144 1.444 -0.287", "N 2.423 1.170 -1.515", "O -1.892 1.132 -2.086", "O -0.641 -1.115 -2.910", "O 0.396 -1.600 -0.583", "H 1.196 -1.893 2.362", "H 0.923 -0.655 4.414", "H -0.799 -2.177 3.691", "H -2.731 0.974 -1.628", "H 0.290 -0.604 0.113", "H 3.047 0.549 -0.994", "H 1.075 1.357 -0.780", "H 2.931 2.046 -1.661", "H -1.224 1.253 -1.366", "H 2.287 0.747 -2.437", "H -1.205 -0.322 -2.706", "H -1.254 -1.805 -3.207", "H -0.091 -2.337 -0.178", "H -0.020 -1.445 -1.500"], "intermediate 2": ["F 0.860 -3.051 -1.879", "Si 0.078 -2.214 -0.702", "F -0.921 -3.564 -0.377", "F -1.216 -1.429 -1.384", "Si 0.614 -2.195 1.598", "O 1.132 -0.808 -0.874", "O 1.264 -0.270 -2.229", "N 1.486 1.487 0.701", "O -0.046 2.093 -1.873", "O -0.990 1.483 2.030", "O -2.139 1.011 -0.429", "H 1.593 -1.165 2.034", "H 1.157 -3.526 1.989", "H -0.636 -1.982 2.380", "H 2.329 1.519 1.282", "H -1.502 1.269 1.215", "H -3.073 1.202 -0.607", "H 1.479 2.280 0.052", "H 1.455 0.600 0.148", "H -0.348 2.496 -2.701", "H 0.774 0.593 -2.150", "H -1.119 0.723 2.618", "H 0.627 1.525 1.300", "H -1.990 0.098 -0.742", "H -0.868 1.825 -1.400"], "saddle 3": ["F -2.207 2.465 1.445", "Si -1.130 1.399 0.827", "F -1.683 0.122 1.732", "F -1.763 0.773 -0.559", "Si 0.180 3.054 -0.432", "O 0.888 0.343 2.606", "O 0.444 1.364 1.382", "N -0.954 -1.583 -2.064", "O 1.643 -0.633 -1.564", "O 1.470 -1.705 0.965", "O -1.166 -2.478 0.604", "H 0.817 4.120 0.386", "H -0.765 3.739 -1.368", "H 1.237 2.440 -1.285", "H 1.684 0.836 2.870", "H 1.695 0.332 -1.479", "H -1.005 -2.304 -2.790", "H 0.011 -1.173 -2.020", "H -1.159 -1.993 -1.121", "H -1.632 -0.842 -2.265", "H 1.669 -0.976 -0.638", "H 2.174 -2.268 1.321", "H 1.336 -0.976 1.630", "H -1.579 -1.718 1.051", "H -0.204 -2.338 0.769"], "the products' complex": ["F 1.622 -0.017 1.569", "Si 0.456 1.266 1.519", "F 1.129 1.853 2.895", "F -0.655 2.560 1.540", "Si -2.401 0.186 1.641", "O -0.756 0.138 1.644", "O 1.001 1.761 0.029", "N 0.573 -2.239 0.232", "O 2.558 0.117 -1.539", "O -0.950 1.562 -1.911", "O 0.072 -0.939 -2.208", "H -2.872 -1.220 1.665", "H -2.925 0.892 2.836", "H -2.921 0.846 0.417", "H 1.245 -2.998 0.073", "H 1.662 1.175 -0.413", "H 1.005 -1.500 0.818", "H 0.294 -1.820 -0.685", "H -0.252 -2.615 0.710", "H 3.071 -0.561 -1.073", "H 1.768 -0.357 -1.885", "H -0.298 1.763 -1.197", "H -1.816 1.593 -1.474", "H -0.196 -1.371 -3.032", "H -0.414 -0.074 -2.170"], "saddle 4": ["F -0.336 -3.323 -1.652", "Si -1.252 -2.434 -0.667", "F -2.613 -3.356 -0.752", "F -1.831 -1.158 -1.466", "Si -0.972 -2.433 1.658", "O 0.627 -1.196 -0.618", "O 0.997 -0.504 -1.822", "N 2.394 2.547 -0.014", "O -0.562 1.666 -1.855", "O 1.022 0.605 1.175", "O -1.496 1.591 0.727", "H 0.441 -2.223 2.046", "H -1.455 -3.737 2.172", "H -1.814 -1.337 2.198", "H 1.777 3.335 -0.227", "H 0.811 -0.518 0.127", "H -0.649 1.201 1.051", "H 2.764 2.214 -0.908", "H 3.186 2.926 0.510", "H -1.293 1.592 -2.487", "H 0.361 0.273 -1.858", "H 1.454 0.341 2.001", "H 1.590 1.359 0.759", "H -2.159 0.897 0.862", "H -0.992 1.672 -0.962"], "intermediate 3": ["F 1.757 -0.032 -0.130", "Si 0.758 0.702 0.971", "F 0.900 -0.679 1.986", "F 0.684 2.089 -0.101", "Si 1.597 2.150 2.618", "O -1.120 -0.171 -2.559", "O -2.050 0.544 -1.721", "N -0.105 -2.300 -1.008", "O -0.867 0.419 0.680", "O -1.854 -2.104 1.280", "O 0.685 1.778 -2.787", "H 1.773 1.520 3.955", "H 2.926 2.684 2.203", "H 0.698 3.325 2.793", "H -0.412 0.516 -2.738", "H -1.610 0.521 -0.824", "H -0.084 -3.193 -1.512", "H 0.845 -2.055 -0.704", "H -0.724 -2.376 -0.175", "H -0.465 -1.540 -1.632", "H -1.226 -0.410 1.067", "H -2.802 -2.252 1.134", "H -1.647 -2.565 2.108", "H 1.562 1.489 -3.082", "H 0.780 1.943 -1.822"], "intermediate 4": ["F -1.127 0.503 1.980", "Si -0.821 -0.176 0.441", "F -0.070 -1.522 1.179", "F -2.311 -0.973 0.409", "Si -1.571 1.777 -0.719", "O 0.802 0.630 0.283", "O 2.026 -0.110 0.657", "N 1.047 2.571 2.184", "O 2.088 -0.899 -1.988", "O -0.489 -1.068 -1.259", "O -1.191 -3.644 -1.411", "H -1.072 1.906 -2.122", "H -1.193 3.063 -0.051", "H -3.063 1.833 -0.830", "H 0.937 1.842 1.423", "H 1.649 -0.890 1.117", "H 0.235 3.198 2.175", "H 1.100 2.108 3.098", "H 1.900 3.121 2.034", "H 2.349 -0.681 -1.064", "H 2.497 -1.758 -2.174", "H -0.769 -2.026 -1.295", "H 0.452 -1.027 -1.595", "H -2.002 -3.764 -1.931", "H -1.401 -4.016 -0.539"], "saddle 5": ["F 1.694 -1.984 1.154", "Si 0.932 -0.558 1.120", "F 1.336 -0.060 2.635", "F 1.872 0.490 0.319", "Si -1.398 -0.549 1.250", "O -0.578 2.386 1.068", "O -0.966 2.987 -0.185", "N -1.123 -3.202 -1.429", "O -0.349 1.233 -2.142", "O 0.503 -1.164 -1.059", "O 1.977 3.252 1.331", "H -1.798 -1.980 1.333", "H -1.841 0.129 2.490", "H -2.028 0.043 0.053", "H 0.334 2.755 1.212", "H -0.711 2.300 -0.863", "H -2.090 -2.891 -1.554", "H -0.126 -1.982 -1.216", "H -0.881 -3.755 -2.255", "H -0.051 0.354 -1.806", "H 0.402 1.572 -2.653", "H 1.334 -1.384 -1.513", "H -1.120 -3.843 -0.631", "H 2.258 3.434 2.242", "H 2.420 2.418 1.098"], "saddle 6": ["F -1.545 -0.401 1.714", "Si -1.223 -0.770 0.131", "F -0.874 -2.392 0.329", "F -2.786 -1.193 -0.325", "Si -1.445 1.248 -1.099", "O 0.506 -0.428 0.052", "O 1.495 -1.382 0.591", "N 1.492 1.859 1.408", "O -0.921 2.140 2.833", "O -0.584 -1.982 -2.618", "O 2.170 -1.872 -2.102", "H -1.624 0.985 -2.552", "H -0.316 2.209 -0.961", "H -2.672 1.957 -0.630", "H 1.236 1.037 0.820", "H 0.952 -2.185 0.729", "H 1.751 2.650 0.811", "H 0.651 2.103 1.985", "H 2.281 1.621 2.018", "H -1.294 1.293 2.524", "H -1.525 2.817 2.493", "H -0.871 -2.857 -2.320", "H 0.388 -1.980 -2.465", "H 2.116 -1.769 -1.127", "H 2.643 -2.706 -2.240"]}, "notes_on_the_results": {"doubts": ["By ωB97M-V, the way into intermediate 3 is within 4 kJ/mol of the highest top still to be crossed, so it's uncertain whether that minimum is reached. With it the barrier is 62 kJ/mol."]}, "run_times": ["search by a learned potential (OrbMol-v2) plus a model of solvation (25 atoms): 621 s on 32 vCPUs (AMD EPYC).", "convergence of saddles, with the descents to their ends, by B3LYP-D4 in C-PCM water, in PySCF, 10 runs (25 atoms): 262 to 1,187 s each on 8 vCPUs (AMD EPYC, Intel Xeon).", "relaxation of the lowest candidates by B3LYP-D4 in C-PCM water, in PySCF, 7 runs (25 atoms): 63 to 731 s each on 8 vCPUs (AMD EPYC, Intel Xeon).", "vibrations by B3LYP-D4 in C-PCM water, in PySCF, 14 runs (17 to 25 atoms): 131 to 1,008 s each on 16 vCPUs (AMD EPYC, Intel Xeon).", "def2-TZVPD single points in PySCF, in four functionals in SMD water, and in ωB97M-V also in C-PCM and a vacuum, 23 runs (3 to 25 atoms): 18 to 1,552 s each on 4 vCPUs (AMD EPYC, Intel Xeon).", "search by a learned potential (OrbMol-v2) plus a model of solvation, 4 runs (3 to 9 atoms): 10 to 175 s each on 4 vCPUs (AMD EPYC).", "relaxation of the lowest candidates by B3LYP-D4 in C-PCM water, in PySCF, 9 runs (3 to 17 atoms): 17 to 203 s each on 4 vCPUs (AMD EPYC).", "vibrations by B3LYP-D4 in C-PCM water, in PySCF, 4 runs (3 to 9 atoms): 7 to 130 s each on 4 vCPUs (AMD EPYC, Intel Xeon).", "search by a learned potential (OrbMol-v2) plus a model of solvation, 2 runs (17 atoms): 282 to 508 s each on 16 vCPUs (AMD EPYC)."]}